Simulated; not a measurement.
{"formula": "K4Ce3MnSe8", "space_group": "R-3m", "property": "plasma frequency and Fermi velocity", "method": {"name": "r²SCAN+rVV10", "program": "The DFT code and BoltzTraP2 26.3.1", "known_error": "In our tests on 28 metals, its plasma frequencies missed the measured ones by 13% in the median and were mostly too high, most of all in the magnets Fe and FeSn, at 1.7 and 2.6 times the measured."}, "notes": ["BoltzTraP2 interpolated the bands from 146 irreducible k-points. The sums over the Fermi surface are at 300 K, without spin–orbit coupling. The plasma frequency is Drude's, unscreened. All electrons are taken to have one mean free path λ, which isn't calculated. Correlations that make electrons heavier are left out.", "These are the figures of the magnetic order that is given, and can change much with that order.", "Where Ce's 4f states lie at the Fermi level, their correlation can make the real velocity and plasma frequency far lower.", "The remaining notes are on the crystal's structure and ground state.", "r²SCAN leaves the 4f electron of trivalent Ce at the Fermi level, which can make an insulator a metal. A partly filled 4f shell has several states in r²SCAN, and a calculation can end in one that is up to 0.1 eV per atom above the lowest.", "Without a U, r²SCAN+rVV10 can turn an insulating sulfide or selenide with moments into a metal, as r²SCAN did GaV₄S₈ in our tests, though most such metals had no gap in HSE06 either.", "r²SCAN+rVV10 can give a metal moments that are too large, or that the real one lacks, and can choose the wrong order."], "caution": "Some of these results are doubtful; see the notes after them.", "structure": {"cell": {"a": 8.484, "c": 22.617}, "sites": [["K", "3a", 0, 0, 0], ["K", "9e", 0.5, 0, 0], ["Ce", "9d", 0.5, 0, 0.5], ["Mn", "3b", 0, 0, 0.5], ["Se", "6c", 0, 0, 0.2383], ["Se", "18h", 0.1621, 0.8379, 0.5685]], "relaxed_in": "r²SCAN+rVV10", "starting_structure": "a calculated one from the Alexandria database"}, "values": {"plasma_frequency_eV": 0.1, "rms_fermi_velocity_1e5_m_per_s": 0.09, "resistivity_times_mean_free_path_1e-16_ohm_m2": 566, "lowest_plasma_frequency_eV": 0.02, "highest_plasma_frequency_eV": 0.13, "resistivity_times_mean_free_path_along_best_axis_1e-16_ohm_m2": 383, "resistivity_times_mean_free_path_along_worst_axis_1e-16_ohm_m2": null, "spin_polarisation_of_current_percent": 100}, "ground_state": {"method": "r²SCAN+rVV10", "program": "dft", "energy_above_hull_meV_per_atom": 26, "magnetic_order": "ferromagnetic", "kind_of_order_is_decided_in_this_method": false}, "notes_on_the_results": {"notes": ["The plasma frequency is 0.13 eV in the ab plane and 0.02 along c, with a root mean square of 0.10.", "The resistivity times λ is 383 × 10⁻¹⁶ Ω m² in the ab plane and 13000 along c, with a harmonic mean of 566. A product of over 999 isn't given as a value, since it is only rough, and the k-mesh's noise can make it far too low.", "The mean plasma frequency is 0.10 eV for the majority spin and 0.00 eV for the minority spin, which add in squares. In these sums the two spins have 1.38 and 0.00 states per eV and atom. With one relaxation time, the current's spin polarisation is 100%, in favour of the majority spin.", "A plasma frequency under 0.2 eV may be mostly the k-mesh's noise.", "The remaining notes are on the crystal's structure and ground state.", "The magnetic order is undecided, since the lowest states are too close to rank with confidence.", "The ground state's Fermi level lies less than 0.1 eV above a gap of about 0.3 eV, with 2 electrons between them for every 16 atoms, and less than 0.1 eV below a gap of about 0.7 eV, with 1 hole between them for every 16 atoms."]}, "run_times": {"this_property": ["r²SCAN+rVV10 single point with band energies, 5 runs (16 atoms, 8×8×8 k-mesh, spin-polarised): from 5.4 min (bands at 28 k-points) to 9.6 min (bands at 320 k-points) on 16 vCPUs (Intel Xeon), summing to 34 min.", "BoltzTraP2, band interpolation and Boltzmann transport, 3 runs (16 atoms, 4 bands): from 2 s (28 irreducible k-points) to 2 s (146 irreducible k-points) on 4 vCPUs (Intel Xeon), summing to 6 s.", "Together these used 9.2 vCPU-hours."]}}